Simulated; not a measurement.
{"property": "hyperfine couplings of a paramagnetic defect, as ESR and ENDOR would see them", "host": "bixbyite Y₂O₃", "formula": "Y2O3", "defect": "Ca on a site of Y next to Si on a site of Y", "symbol": "Ca_Y–Si_Y", "charge": -1, "spin_S": "1/2", "lies_on": "site 2 of Y's 2 kinds (6 O at a mean 2.28 Å in the crystal) and site 2 of Y's 2 kinds (6 O at a mean 2.28 Å in the crystal)", "method": "Every coupling is calculated by DFT, and not measured, in the plane-wave PAW program VASP 6.6.1 (a patched build), with the tensors as in Szász, Hornos, Marsman and Gali (Phys. Rev. B 88, 075202). Each is under its method's name: the screened hybrid HSE06; DD-PBE0, an unscreened hybrid with a share of 1/ε∞ = 0.267 of exact exchange (with ε∞ from r²SCAN in our DFT code); the meta-GGA r²SCAN; or the GGA PBEsol. With less exact exchange a trapped carrier tends to spread further. The cell has 160 sites, on r²SCAN's lattice from our DFT code, with the Γ point alone, a cutoff of 400 eV and the PAW files Ca_sv_GW, O, Si_GW and Y_sv. The starting structure and the spin came from an earlier search over sites, shapes and spins, in r²SCAN and HSE06 in our DFT code. HSE06 relaxed it at that spin, aiming at forces under 0.05 eV/Å. Each method was then made self-consistent at that one structure and spin, from HSE06's orbitals. The contact term includes VASP's perturbative term for the core's polarisation at O, which VASP finds with a GGA's potential in every method. It leaves out the frozen core's polarisation at Ca, Si and Y. The calculation is scalar-relativistic, with no spin–orbit coupling, and so has no g shift and no orbital term. It has no vibrations either. Nuclear spins, moments and abundances are from EasySpin's table, after Stone (IAEA INDC(NDS)-0658 and 0650).", "lab_check": "Couplings of a host's own d metal, or of a guest like it, with spin in its d shell are hardly checked, and may be as poor as those of other transition metals. For transition-metal guests' own nuclei, the method missed its check against 28 measured couplings: HSE06's median error in a coupling's size was 39%, with 8 within 30%. DD-PBE0's was 39%, r²SCAN's 51% and PBEsol's 48%. Even the 16 d³ and d⁵ ions of V to Fe, which have little orbital moment, were all too small in size in HSE06, by 30 to 57%. The 5 d⁷ and d⁸ ions of Co, Ni and Cu, whose orbital term is left out, were all too large, by 15 to 216%. For nuclei other than transition-metal guests' own, the method passed its check against 73 measured couplings of 45 centres: HSE06's median error in a coupling's size was 7%, with 65 within 30%. DD-PBE0's was 7%, r²SCAN's 10% and PBEsol's 19%. HSE06's median error in 16 measured quadrupole couplings' sizes was 8%, and 58 of 71 centres had the point group of their source's model. Signs weren't checked, and many of the measured values were read from abstracts or from others' tables. Another 8 measured centres have no finished calculation.", "known_error": "In tests in HSE06 on a few centres, the largest coupling of the atom with the most spin changed by up to 7% in a cell twice as large (5 centres, in SiC, AlN, Si₃N₄ and HfO₂), by up to 3% with a higher cutoff and finer grids (9 centres), and by under 1% when relaxed further (10). In the first two of those tests, weaker couplings changed by up to 11% and 6%. All of those were at the Γ point. For five more centres in smaller cells of InGaZnO₄, In₂O₃ and ZnO, three of them at a mean-value point, the higher cutoff and finer grids changed none by over 4%. In narrower gaps the spin reaches further, and the errors are larger: for Se⁺ in Si, in PBEsol, 512 sites on a mesh changed the nearest Si's coupling by about 20%, and a weaker one by over a factor of two. Each PAW file was tested on a few small radicals or free ions, against all-electron X2C in PySCF in the same functional, with the coupling's operator by our own code. Each isotope below has VASP's error in a for the worst test with s-like spin, and for the worst with pure p or d spin, whose a comes from polarisation alone, where there was such a test. Those errors are percentages of the all-electron HSE06 value, and a positive one lies on the side away from zero. With p or d spin, much of r²SCAN's and PBEsol's difference from HSE06 in a is this error in the core's treatment, so b and the atoms' spins compare the functionals more fairly. The field gradients weren't tested in that way. Quadrupole couplings of B, Zn, Ga, Ge and In may be somewhat off. Searching 61 defects again, with three times the random moves, found a lower state at 7 of their 183 stable charges (4%).", "definitions": "Couplings are for H = S·A·I, with the state's whole spin S, and include the sign of the isotope's magnetic moment. The isotropic part a is the contact term. The axial part b is half of the dipolar principal value of largest size, so an axial tensor has a + 2b along its axis and a − b across it. At g = 2, 28.0 MHz splits a line by 1 mT. Vzz is the electric field gradient's principal value of largest size, and η is |Vxx − Vyy|/|Vzz|. In the methods other than HSE06, b and Vzz are from the principal values whose axes lie nearest to HSE06's. An atom's spin is the net spin, in electrons, of all the space that is nearer to it than to any other atom, so a vacancy's is shared among its neighbours. The parts by angular momentum are those within its PAW sphere, which misses much of a diffuse orbital and can take in some of a neighbour's. Places are in Å from the defect's middle. They and the axes are in the Cartesian frame of the primitive cell below. A small v is a vacancy.", "notes": ["In the search this charge was never the lowest, at any Fermi level in the gap, so it would be seen only out of equilibrium, as after light or irradiation.", "Spin lies in the d shell of Y. Except in high-spin d⁵ and octahedral d³, the missing orbital term can change its couplings by up to a factor of three, or even their sign."], "structure_in_HSE06": {"in_words": "One Ca lies on a 6-fold site of Y, with 6 O at 2.27 to 2.71 Å. One Si lies 0.36 Å from a 6-fold site of Y, with 4 O at 1.66 to 1.70 Å. Those two atoms are 3.95 Å apart.", "atoms_as_element_x_y_z_spin": ["Ca -1.49 -1.30 0.01 0.00", "Si 1.49 1.30 -0.01 0.00", "O 2.51 2.32 -0.84 0.05", "O 0.53 0.26 -0.91 0.00", "O 0.56 2.26 1.03 0.00", "O 2.39 0.32 1.04 0.00", "O 0.14 -2.42 1.14 0.00", "O -2.40 0.09 1.66 0.00", "O -2.70 0.23 -1.32 0.00", "O -2.35 -2.73 -1.70 0.00", "O -2.81 -2.86 1.28 0.00", "O -0.25 2.89 -1.84 0.00", "O 3.30 -0.25 -1.87 0.00", "Y 1.48 4.01 -2.61 0.23", "Y 4.42 4.03 -0.06 0.21"]}, "spin_on_all_atoms_by_element": {"HSE06": {"Ca": 0.0, "O": 0.38, "Si": 0.01, "Y": 0.62}, "DD-PBE0": {"Ca": 0.0, "O": 0.38, "Si": 0.01, "Y": 0.61}, "r²SCAN": {"Ca": 0.0, "O": 0.38, "Si": 0.01, "Y": 0.61}, "PBEsol": {"Ca": 0.0, "O": 0.39, "Si": 0.01, "Y": 0.6}}, "isotopes": {"²⁹Si": {"I": "1/2", "γ/2π_MHz/T": -8.465, "natural_abundance_percent": 4.6832, "tests_on_radicals": {"with s-like spin": {"all_electron_a_in_HSE06_MHz": -416, "VASP's_error_percent": {"HSE06": 1, "r²SCAN": -5, "PBEsol": 2}}, "with pure p spin": {"all_electron_a_in_HSE06_MHz": -145, "VASP's_error_percent": {"HSE06": 3, "r²SCAN": -15, "PBEsol": 8}}, "VASP's_error_in_b_in_HSE06_percent": -1}}, "⁴³Ca": {"I": "7/2", "γ/2π_MHz/T": -2.869, "Q_barn": -0.0408, "natural_abundance_percent": 0.135, "tests_on_radicals": {"with s-like spin": {"all_electron_a_in_HSE06_MHz": -299, "VASP's_error_percent": {"HSE06": 2, "r²SCAN": 3, "PBEsol": 3}}, "VASP's_error_in_b_in_HSE06_percent": -3}}, "⁸⁹Y": {"I": "1/2", "γ/2π_MHz/T": -2.095, "natural_abundance_percent": 100.0, "tests_on_radicals": {"with pure d spin": "none", "with s-like spin": {"all_electron_a_in_HSE06_MHz": -782, "VASP's_error_percent": {"HSE06": 3, "r²SCAN": 4, "PBEsol": 3}}, "VASP's_error_in_b_in_HSE06_percent": 8}}, "¹⁷O": {"I": "5/2", "γ/2π_MHz/T": -5.774, "Q_barn": -0.0256, "natural_abundance_percent": 0.038, "tests_on_radicals": {"with s-like spin": {"all_electron_a_in_HSE06_MHz": -275, "VASP's_error_percent": {"HSE06": 3, "r²SCAN": 15, "PBEsol": 6}}, "with pure p spin": {"all_electron_a_in_HSE06_MHz": -58.8, "VASP's_error_percent": {"HSE06": 5, "r²SCAN": 69, "PBEsol": 19}}, "VASP's_error_in_b_in_HSE06_percent": 2}}}, "about_the_shells": "No symmetry was imposed on the runs. The approximate point group has those of the crystal's operations that keep the nearby atoms within 0.07 Å (0.2 Å in a flexible network, if its bonds match), and the main spins and their couplings within 15%, in HSE06 or on a mesh if one was run. Spins and tensors are averaged over it, since the supercell and its k-point often have less symmetry than the defect. Where they split like nuclei by more than that, the group found is too low. A shell is the nuclei of one element that lie about as far from the defect's middle and whose principal values match within about 5% of the largest, by symmetry or by chance. Its values are their mean, and its place, neighbours and axis are those of one of them. Only the defect's own atoms, those with the most spin and the most strongly coupled are given, and none that lies nearly as close to the defect's image in the next cell. The values are for one frozen structure, whose spin can be gathered on fewer atoms than ESR finds. A real centre that hops or tunnels between like distortions shows their average, and one on another of the host's sites may differ.", "approximate_point_group": "C1", "shells": [{"nucleus": "²⁹Si", "count": 1, "role": "the defect's own", "place_Å": "1.49 1.30 -0.01", "from_the_nearest_atom_with_the_most_spin_Å": 3.75, "neighbours": "4 O at 1.66 to 1.70 Å", "spin_on_each_atom": {"HSE06": 0.005, "DD-PBE0": 0.005, "r²SCAN": 0.005, "PBEsol": 0.005}, "spin_in_its_sphere_in_HSE06": {"s": 0.002, "p": 0.002}, "isotropic_a_MHz": {"HSE06": -20.1, "DD-PBE0": -19.7, "r²SCAN": -21.2, "PBEsol": -26.0}, "axial_b_MHz": {"HSE06": -0.72, "DD-PBE0": -0.73, "r²SCAN": -0.74, "PBEsol": -0.62}, "principal_values_in_HSE06_MHz": [-21.5, -19.5, -19.3], "axis_of_b_in_HSE06": "0.72 0.37 -0.59"}, {"nucleus": "⁴³Ca", "count": 1, "role": "the defect's own", "place_Å": "-1.49 -1.30 0.01", "from_the_nearest_atom_with_the_most_spin_Å": 6.62, "neighbours": "6 O at 2.27 to 2.71 Å", "spin_on_each_atom": {"HSE06": 0.0, "DD-PBE0": 0.0, "r²SCAN": 0.0, "PBEsol": 0.001}, "isotropic_a_MHz": {"HSE06": -0.37, "DD-PBE0": -0.34, "r²SCAN": -0.5, "PBEsol": -1.22}, "axial_b_MHz": {"HSE06": -0.02, "DD-PBE0": -0.02, "r²SCAN": -0.02, "PBEsol": -0.01}, "principal_values_in_HSE06_MHz": [-0.41, -0.36, -0.35], "quadrupole_coupling_eQVzz/h_MHz": {"HSE06": 3.96, "DD-PBE0": 3.96, "r²SCAN": 3.96, "PBEsol": 3.8}, "η_in_HSE06": 0.67}, {"nucleus": "⁸⁹Y", "count": 1, "role": "the one with the most spin in HSE06", "place_Å": "1.48 4.01 -2.61", "neighbours": "6 O at 2.20 to 2.66 Å", "spin_on_each_atom": {"HSE06": 0.231, "DD-PBE0": 0.231, "r²SCAN": 0.23, "PBEsol": 0.21}, "spin_in_its_sphere_in_HSE06": {"s": 0.017, "p": 0.035, "d": 0.101, "f": 0.002}, "isotropic_a_MHz": {"HSE06": -77.6, "DD-PBE0": -77.8, "r²SCAN": -79.1, "PBEsol": -78.8}, "axial_b_MHz": {"HSE06": -4.15, "DD-PBE0": -4.25, "r²SCAN": -4.39, "PBEsol": -3.66}, "principal_values_in_HSE06_MHz": [-85.9, -74.0, -72.9], "axis_of_b_in_HSE06": "0.78 0.24 0.58"}, {"nucleus": "⁸⁹Y", "count": 1, "place_Å": "4.42 4.03 -0.06", "from_the_nearest_atom_with_the_most_spin_Å": 3.89, "neighbours": "6 O at 2.22 to 2.68 Å", "spin_on_each_atom": {"HSE06": 0.208, "DD-PBE0": 0.209, "r²SCAN": 0.205, "PBEsol": 0.186}, "spin_in_its_sphere_in_HSE06": {"s": 0.014, "p": 0.039, "d": 0.085, "f": 0.003}, "isotropic_a_MHz": {"HSE06": -62.7, "DD-PBE0": -62.9, "r²SCAN": -61.6, "PBEsol": -61.7}, "axial_b_MHz": {"HSE06": -5.03, "DD-PBE0": -5.12, "r²SCAN": -5.35, "PBEsol": -4.46}, "principal_values_in_HSE06_MHz": [-72.8, -58.6, -56.7], "axis_of_b_in_HSE06": "0.60 -0.33 0.73"}, {"nucleus": "¹⁷O", "count": 1, "place_Å": "2.51 2.32 -0.84", "from_the_nearest_atom_with_the_most_spin_Å": 2.66, "neighbours": "1 Si at 1.66 Å and 3 Y at 2.52 to 2.68 Å", "spin_on_each_atom": {"HSE06": 0.05, "DD-PBE0": 0.051, "r²SCAN": 0.048, "PBEsol": 0.045}, "spin_in_its_sphere_in_HSE06": {"s": 0.004, "p": 0.007}, "isotropic_a_MHz": {"HSE06": -33.5, "DD-PBE0": -33.9, "r²SCAN": -34.5, "PBEsol": -32.9}, "core's_part_of_a_in_HSE06_MHz": 0.67, "axial_b_MHz": {"HSE06": -1.86, "DD-PBE0": -1.92, "r²SCAN": -2.05, "PBEsol": -1.39}, "principal_values_in_HSE06_MHz": [-37.2, -31.9, -31.3], "axis_of_b_in_HSE06": "0.03 0.98 -0.20", "quadrupole_coupling_eQVzz/h_MHz": {"HSE06": -4.01, "DD-PBE0": -4.02, "r²SCAN": -3.82, "PBEsol": -3.72}, "η_in_HSE06": 0.29}, {"nucleus": "¹⁷O", "count": 1, "place_Å": "5.39 5.37 -1.66", "from_the_nearest_atom_with_the_most_spin_Å": 4.25, "neighbours": "4 Y at 2.23 to 2.30 Å", "spin_on_each_atom": {"HSE06": 0.068, "DD-PBE0": 0.069, "r²SCAN": 0.067, "PBEsol": 0.061}, "spin_in_its_sphere_in_HSE06": {"s": 0.002, "p": 0.014}, "isotropic_a_MHz": {"HSE06": -17.8, "DD-PBE0": -18.2, "r²SCAN": -19.6, "PBEsol": -15.9}, "core's_part_of_a_in_HSE06_MHz": 2.19, "axial_b_MHz": {"HSE06": -3.66, "DD-PBE0": -3.75, "r²SCAN": -3.98, "PBEsol": -3.1}, "principal_values_in_HSE06_MHz": [-25.1, -14.5, -13.7], "axis_of_b_in_HSE06": "0.99 0.08 0.06", "quadrupole_coupling_eQVzz/h_MHz": {"HSE06": -1.02, "DD-PBE0": -1.03, "r²SCAN": -1.08, "PBEsol": -0.99}, "η_in_HSE06": 0.39}, {"nucleus": "¹⁷O", "count": 1, "place_Å": "2.97 5.39 -3.82", "from_the_nearest_atom_with_the_most_spin_Å": 2.37, "neighbours": "4 Y at 2.22 to 2.37 Å", "spin_on_each_atom": {"HSE06": 0.06, "DD-PBE0": 0.061, "r²SCAN": 0.059, "PBEsol": 0.053}, "spin_in_its_sphere_in_HSE06": {"s": 0.002, "p": 0.012}, "isotropic_a_MHz": {"HSE06": -17.1, "DD-PBE0": -17.4, "r²SCAN": -18.6, "PBEsol": -15.7}, "core's_part_of_a_in_HSE06_MHz": 1.93, "axial_b_MHz": {"HSE06": -3.08, "DD-PBE0": -3.16, "r²SCAN": -3.4, "PBEsol": -2.49}, "principal_values_in_HSE06_MHz": [-23.2, -14.2, -13.8], "axis_of_b_in_HSE06": "0.25 -0.18 0.95", "quadrupole_coupling_eQVzz/h_MHz": {"HSE06": -0.92, "DD-PBE0": -0.94, "r²SCAN": -0.98, "PBEsol": -0.87}, "η_in_HSE06": 0.42}, {"nucleus": "¹⁷O", "count": 1, "place_Å": "2.87 5.00 1.20", "from_the_nearest_atom_with_the_most_spin_Å": 4.18, "neighbours": "4 Y at 2.21 to 2.30 Å", "spin_on_each_atom": {"HSE06": 0.06, "DD-PBE0": 0.061, "r²SCAN": 0.059, "PBEsol": 0.053}, "spin_in_its_sphere_in_HSE06": {"s": 0.002, "p": 0.01}, "isotropic_a_MHz": {"HSE06": -14.2, "DD-PBE0": -14.6, "r²SCAN": -16.0, "PBEsol": -12.7}, "core's_part_of_a_in_HSE06_MHz": 1.59, "axial_b_MHz": {"HSE06": -2.67, "DD-PBE0": -2.76, "r²SCAN": -3.04, "PBEsol": -2.14}, "principal_values_in_HSE06_MHz": [-19.6, -11.8, -11.4], "axis_of_b_in_HSE06": "0.04 -0.13 0.99", "quadrupole_coupling_eQVzz/h_MHz": {"HSE06": 0.81, "DD-PBE0": 0.82, "r²SCAN": 0.89, "PBEsol": 0.85}, "η_in_HSE06": 0.96}], "agreement_between_methods": {"about": "Each is against HSE06. The overlap is 1 − Σ|s − s′|/Σ(|s| + |s′|) over all atoms, and is 1 where their spins are the same. The counts and the mean are over the shells above that have a principal value of 5 MHz or more in HSE06, and the mean is of the changes' sizes, in the principal value whose axis lies nearest to that of HSE06's largest. DD-PBE0 has nearly HSE06's share of exact exchange in this host, so their agreement is little test.", "DD-PBE0": {"overlap_of_the_atoms'_spins": 1.0, "shells_with_the_same_sign_of_a": "7 of 7", "same_strongest_shell": true, "mean_change_in_the_largest_principal_value_percent": 2}, "r²SCAN": {"overlap_of_the_atoms'_spins": 0.98, "shells_with_the_same_sign_of_a": "7 of 7", "same_strongest_shell": true, "mean_change_in_the_largest_principal_value_percent": 6}, "PBEsol": {"overlap_of_the_atoms'_spins": 0.92, "shells_with_the_same_sign_of_a": "7 of 7", "same_strongest_shell": true, "mean_change_in_the_largest_principal_value_percent": 10}}, "host_crystal": {"space_group": "Ia-3", "primitive_cell_Å": ["5.3045 5.3045 5.3045", "5.3045 -5.3045 -5.3045", "-5.3045 5.3045 -5.3045"], "supercell_matrix": [[-1, 1, 0], [0, -1, 1], [1, 2, 1]], "nearest_image_Å": 15}, "run_times": ["a rough start in PBEsol or PBEsol+U, an HSE06 relaxation, and the couplings in HSE06 and then in the three other methods, in VASP (160 atoms): 4,190 s on 32 vCPUs (Intel Xeon)."]}